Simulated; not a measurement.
{"formula": "Ag2TeS", "space_group": "Cmc2_1", "property": "Seebeck coefficient against doping and temperature", "of": {"carriers": "holes"}, "method": {"name": "Boltzmann equation at a constant relaxation time, on HSE06's bands with spin–orbit coupling, as our own script fitted them to its levels and r²SCAN's", "program": "The DFT code and BoltzTraP2 26.3.1", "known_error": "In our tests on five undoped semimetals at 300 K, it had the wrong sign in two, and missed the measured coefficients by 8 to 79 μV/K, while it gave another, Fe₂VAl, a false gap of about 1 eV. In later tests with the DFT code on ScAs and WSi₂, whose bands overlap by over 1 eV, it had the right signs, and missed their small coefficients by up to 7 μV/K. Our only test on a doped crystal whose bands overlap by over 0.1 eV in r²SCAN was Cu₃SbSe₄, which is really a semiconductor, and there it missed measured coefficients by up to 370 μV/K. Our checks add no k-points between the lines that a note describes, so a value can occasionally be off by several times what they show, above all where many bands cross near an edge, as in a supercell."}, "notes": ["Each mass is that of one parabolic band with as many holes and the same conductivity or Seebeck coefficient. Those are of the holes alone, and count the undoped crystal's own among them.", "The values without an axis are for grains of all orientations side by side.", "While one sign of carrier conducts, the coefficient depends on how the relaxation time changes with energy, and not on its length. The second set of values has scattering in proportion to the density of states, which in doped crystals missed measurements by more, nearly always falling short, and sometimes had the wrong sign. Among undoped semimetals it had the measured sign in CoSi, NbP, NbAs, TaAs and ScAs, but on r²SCAN's bands not in Fe₂VAl.", "Doping only moves the Fermi level in the static crystal's bands, which is crude at 10²¹ per cm³. Phonon drag and polarons are left out, and whether the crystal can be so doped or so heated isn't calculated.", "The remaining notes are on the crystal's structure and ground state.", "r²SCAN+rVV10 puts Cu's and Ag's filled d levels too high, so such a compound's gap is typically 0.6 to 1.1 eV too narrow, and can close."], "caution": "Some of these results are doubtful; see the notes after them.", "values": {"net_doping_per_cm3": [1e+18, 1e+19, 1e+20, 1e+21], "seebeck_coefficient_microvolt_per_K": {"300 K": [-29, -22, 38, 16], "600 K": [-46, -38, 36, 33], "900 K": [-54, -48, 15, 49]}, "seebeck_coefficient_with_scattering_by_density_of_states_microvolt_per_K": {"300 K": [-2, 1, 25, 2], "600 K": [-3, 0, 27, 5], "900 K": [-2, 0, 20, 8]}, "seebeck_coefficient_by_axis_microvolt_per_K": {"a": {"300 K": [20, 27, 50, 15], "600 K": [23, 30, 71, 30], "900 K": [23, 29, 69, 45]}, "b": {"300 K": [-35, -32, 28, 17], "600 K": [-55, -49, 24, 35], "900 K": [-65, -59, 4, 53]}, "c": {"300 K": [-89, -87, 3, 24], "600 K": [-133, -131, -59, 44], "900 K": [-152, -151, -110, 60]}}, "conductivity_over_relaxation_time_1e18_per_ohm_m_s": {"300 K": [7.0, 6.9, 8.0, 42], "600 K": [9.4, 9.2, 9.7, 42], "900 K": [13, 13, 12, 41]}, "conductivity_over_relaxation_time_by_axis_1e18_per_ohm_m_s": {"a": {"300 K": [7.6, 7.8, 14, 69], "600 K": [11, 11, 15, 68], "900 K": [15, 15, 18, 67]}, "b": {"300 K": [8.2, 7.9, 7.6, 45], "600 K": [10, 10, 9.6, 44], "900 K": [13, 13, 13, 44]}, "c": {"300 K": [5.3, 4.8, 2.8, 12], "600 K": [7.3, 6.8, 4.3, 12], "900 K": [9.9, 9.5, 6.7, 12]}}, "undoped_seebeck_coefficient_microvolt_per_K": {"300 K": -30, "600 K": -47, "900 K": -54}, "undoped_seebeck_coefficient_with_scattering_by_density_of_states_microvolt_per_K": {"300 K": -2, "600 K": -3, "900 K": -2}, "undoped_seebeck_coefficient_by_axis_microvolt_per_K": {"a": {"300 K": 19, "600 K": 22, "900 K": 22}, "b": {"300 K": -36, "600 K": -56, "900 K": -65}, "c": {"300 K": -89, "600 K": -133, "900 K": -152}}, "undoped_conductivity_over_relaxation_time_1e18_per_ohm_m_s": {"300 K": 7.1, "600 K": 9.4, "900 K": 13}, "undoped_conductivity_over_relaxation_time_by_axis_1e18_per_ohm_m_s": {"a": {"300 K": 7.6, "600 K": 11, "900 K": 15}, "b": {"300 K": 8.2, "600 K": 10, "900 K": 14}, "c": {"300 K": 5.4, "600 K": 7.3, "900 K": 10}}, "undoped_carriers_of_each_sign_per_cm3": {"300 K": 3e+19, "600 K": 4.9e+19, "900 K": 7.6e+19}, "fermi_level_below_the_valence_band_top_eV": {"300 K": [0.07, 0.08, 0.17, 0.62], "600 K": [0.08, 0.09, 0.16, 0.62], "900 K": [0.09, 0.1, 0.16, 0.6]}, "conductivity_mass_in_electron_masses": {"300 K": [0.36, 0.37, 0.4, 0.68], "600 K": [0.39, 0.39, 0.41, 0.68], "900 K": [0.43, 0.43, 0.44, 0.68]}, "seebeck_mass_in_electron_masses": {"300 K": [0.44, 0.44, 0.46, 0.54], "600 K": [0.45, 0.45, 0.46, 0.55], "900 K": [0.46, 0.46, 0.46, 0.56]}, "highest_power_factor_over_relaxation_time_1e10_W_per_m_K2_s": {"300 K": 2.0, "600 K": 5.4, "900 K": 10}, "doping_at_that_power_factor_per_cm3": {"300 K": 2e+20, "600 K": 3e+20, "900 K": 1e+21}, "seebeck_coefficient_at_that_power_factor_microvolt_per_K": {"300 K": 41, "600 K": 57, "900 K": 49}, "overlap_of_these_bands_eV": 0.19}, "structure": {"cell": {"a": 4.52, "b": 10.403, "c": 8.247}, "sites": [["Ag", "4a", 0, 0.1122, 0], ["Ag", "4a", 0, 0.2784, 0.3127], ["Te", "4a", 0, 0.4803, 0.0885], ["S", "4a", 0, 0.3271, 0.8487]], "relaxed_in": "r²SCAN+rVV10", "starting_structure": "a calculated one from the Alexandria database"}, "ground_state": {"method": "r²SCAN+rVV10", "program": "dft", "energy_above_hull_meV_per_atom": 70, "magnetic_order": "none"}, "notes_on_the_results": {"notes": ["The bands are r²SCAN's, corrected by a fit to HSE06's own levels at 53 k-points. Near the edges the fit misses a point that is left out of it by about 15 meV, on average.", "The bands have an overlap of 0.19 eV, against an overlap of 0.56 eV in r²SCAN with spin–orbit coupling. A narrow gap or an overlap can change much with the method, and these results with it. HSE06 was made self-consistent on a thin k-mesh, which can widen a narrow gap by about 0.05 eV.", "Within 0.3 eV of their top, the valence bands have maxima at the zone-boundary point k = (0, 1, 0) (one valley). Here k is in the reciprocal axes of the conventional cell. Valleys with a barrier of under 15 meV between them count as one. Where two bands cross, the interpolation can make the crossing look like a valley.", "The sums count the calculated bands' states within 1.2 eV of the band edges, with BoltzTraP2's limit on the Fermi function's argument (fd._FD_XMAX) set to 60. For the second set, our script finds the mean squared velocity at each energy in bins of 0.005 meV, on up to eight randomly shifted k-meshes.", "BoltzTraP2 interpolated the bands from 1,869 k-points that symmetry leaves distinct, and misses further points near the edges by about 1 meV. The crystal's lattice planes lie up to 8.2 Å apart, so each k-point near a band edge was put on a line of 16 across the zone, at right angles to those planes. As a check, the sums were repeated with lines of half as many, and with a Fourier series that is smoother from one line to the next, and on a coarser mesh of the interpolated bands, each time with other random shifts. That changes the given tables of Seebeck coefficients and conductivities by 4% or less, with a coefficient's size taken as at least 86 μV/K and at most 500.", "If the real crystal has a gap, even HSE06 may leave it too narrow or closed, since the structure was relaxed without one, which can move the bonds that set it.", "The undoped crystal's own electrons and holes change the coefficient by 10 μV/K or more up to 10²⁰ per cm³ at 300 K, up to 10²⁰ at 600 K and up to 10²⁰ at 900 K, and the second set's often at heavier doping and lower temperature too. Those values, of which some even have their sign reversed, hang on the overlap, and on giving electrons and holes the same relaxation time.", "The undoped values hang on the overlap, and the coefficient above all on the assumption that electrons and holes have the same relaxation time.", "The highest power factor is sought among the dopings of 10¹⁷ to 10²¹ per cm³ that give the coefficient the carriers' own sign, and leave the Fermi level within 0.5 eV of the overlap. At 900 K it is still rising at one of those limits. At 300, 600 and 900 K its coefficient is under 100 μV/K in size, so the carriers' own conduction of heat would leave a poor thermoelectric."]}, "run_times": {"this_property": ["r²SCAN single point, 2 runs (8 atoms): 13 s (75 k-points) and 45 s (480 k-points) on 4 vCPUs (Intel Xeon).", "r²SCAN single point with band energies, 2 runs (8 atoms, 240 k-points): 42 s (bands at 193 k-points) and 47 s (bands at 673 k-points) on 16 vCPUs (Intel Xeon).", "r²SCAN single point with band energies, 2 runs (8 atoms, 240 k-points): 27 s (bands at 7 k-points) and 33 s (bands at 18 k-points) on 4 vCPUs (Intel Xeon).", "r²SCAN+SOC single point with band energies, 12 runs (8 atoms, 288 k-points): from 32 s (bands at 52 k-points) to 2.3 min (bands at 94 k-points) on 16 vCPUs (Intel Xeon), summing to 14 min.", "Gaussian-process model of a hybrid's correction to the bands, 4 runs: 2 s each on 4 vCPUs (Intel Xeon), summing to 8 s.", "HSE06+SOC single point with band energies, 3 runs (8 atoms, 24 k-points, light settings): from 3.8 min (bands at 12 k-points) to 6.6 min (bands at 18 k-points) on 16 vCPUs (Intel Xeon), summing to 14 min.", "r²SCAN+SOC single point with band energies, 11 runs (8 atoms, 288 k-points): from 59 s to 1.9 min (both of those: bands at 115 k-points) on 16 vCPUs (Intel Xeon), summing to 14 min.", "BoltzTraP2, band interpolation and Boltzmann transport, 4 runs (8 atoms, 12 bands): from 47 s to 1.7 min (both of those: 1,869 irreducible k-points) on 4 vCPUs (AMD EPYC), summing to 5.7 min.", "BoltzTraP2, band interpolation and search for valleys (8 atoms, 12 bands, 611 irreducible k-points): 27 s on 4 vCPUs (AMD EPYC).", "Together these used 12 vCPU-hours."]}}